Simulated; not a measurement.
{"formula": "Mn5Ir", "space_group": "Amm2", "property": "relaxed structure and formation energy", "method": {"name": "r²SCAN", "program": "dft", "known_error": "On magnetic metals in our tests, it missed measured formation enthalpies by 0.08 eV per atom and volumes by 2% on average. Its competing phases and elements may have used any of our builds. Put on one zero, their energies agreed within 0.13 meV per atom in nine of ten, but about one magnetic run in fifty ended in another state."}, "notes": ["A learned potential took the relaxation's first steps, and DFT finished it. No distortion of lower symmetry was looked for, except any that an order of spins or orbitals brings, so the crystal may be unstable against one.", "The values with spin–orbit coupling rest on a further run, with no atom moved and the spins started along c. All the others leave it out.", "The hull is built from a list of measured and predicted phases of these elements, in the same method. Most of those were relaxed by a learned potential and then loosely by DFT, which in a few left the potential's cell as it was.", "In our tests the cohesive energies of 22 transition metals missed by 0.4 eV per atom on average, and a compound carries its elements' errors in proportion.", "The states at the Fermi level are averaged over about 0.1 eV.", "A label such as Mn1 counts that element's sites, in the structure's order.", "The formation energy is relative to antiferromagnetic δ-Mn (lower in r²SCAN than its usual form) and fcc Ir.", "A non-collinear magnetic order, of which none was calculated, may be lower.", "r²SCAN can give a metal moments that are too large, or that the real one lacks, and can choose the wrong order.", "r²SCAN's large moments on Mn made several metals' volumes over 5% too large in our tests."], "values": {"formation_energy_eV_per_atom": -0.213, "energy_above_hull_meV_per_atom": 29, "cohesive_energy_eV_per_atom": 4.09, "band_gap_eV": 0.0, "states_at_fermi_level_per_eV_per_atom": 0.72, "unenhanced_sommerfeld_coefficient_mJ_per_K2_per_mol_of_atoms": 1.7, "density_g_per_cm3": 9.1, "volume_Å3_per_atom": 14.2, "magnetic_order": "antiferromagnetic", "kind_of_order_is_decided_in_this_method": true, "net_moment_μB_per_formula_unit": 0.0, "formation_energy_with_spin_orbit_eV_per_atom": -0.213, "band_gap_with_spin_orbit_eV": 0.0, "states_at_fermi_level_with_spin_orbit_per_eV_per_atom": 0.72, "dimensions_of_bonding": 3, "is_polar": true, "nearest_neighbours_Å": {"Mn–Mn": 2.56, "Mn–Ir": 2.66}, "neighbours": {"Mn1": "10 Mn at 2.56 to 2.82 Å and 2 Ir at 2.74 Å [anticuboctahedron]", "Mn2": "10 Mn at 2.56 to 2.82 Å and 2 Ir at 2.66 Å [anticuboctahedron]", "Mn3": "9 Mn at 2.66 to 2.83 Å and 3 Ir (1 at 2.70, 1 at 2.72 and 1 at 2.75 Å) [anticuboctahedron]", "Ir": "12 Mn at 2.66 to 2.75 Å [anticuboctahedron]"}, "lowest_mixture_of_other_formulas": [{"formula": "Mn3Ir", "space_group": "Pm-3m", "share_of_atoms": 0.667, "formation_energy_eV_per_atom": -0.363, "structure_is_by_analogy": true}, {"formula": "Mn", "share_of_atoms": 0.333}], "energy_above_that_mixture_meV_per_atom": 29}, "structure": {"cell": {"a": 4.429, "b": 8.331, "c": 4.619}, "sites": [["Mn", "2a", 0, 0, 0], ["Mn", "4d", 0, 0.1651, 0.4677], ["Mn", "4e", 0.5, 0.1701, 0.8465], ["Ir", "2b", 0.5, 0, 0.3502]], "relaxed_in": "r²SCAN", "before_relaxation": {"source": "a calculated one from the Alexandria database", "space_group": "P-62m", "cell": {"a": 4.425, "c": 4.084}, "sites": [["Mn", "2c", "1/3", "2/3", 0], ["Mn", "3g", 0.3419, 0, 0.5], ["Ir", "1a", 0, 0, 0]]}}, "notes_on_the_results": {"notes": ["The crystal's relaxation began in space group P-62m with 6 atoms in the primitive cell, and didn't keep that symmetry.", "Another structure of this formula, one from Alexandria in space group Cmmm, lies 17 meV per atom below the crystal. That structure has a formation energy of −0.230 eV per atom and 14.1 Å³ per atom, and is listed with 6 atoms in its primitive cell. On its own mesh of k-points, that structure's gap is zero in r²SCAN."]}, "run_times": {"relaxation_and_ground_state": ["The learned potential PET-OMat, first guess at the structure, which DFT may not use (6 atoms): 7 s on 4 vCPUs (Intel Xeon).", "r²SCAN single point (6 atoms, 162 k-points, spin-polarised): 86 s on 4 vCPUs (AMD EPYC).", "r²SCAN relaxation (6 atoms, 9×9×9 k-mesh, spin-polarised, 9 steps): 43 s on 4 vCPUs (AMD EPYC).", "r²SCAN relaxation, 5 runs (spin-polarised): from 10 s (6 atoms, 576 k-points, 4 steps) to 29 s (6 atoms, 576 k-points, 9 steps) on 16 vCPUs (AMD EPYC), summing to 92 s.", "r²SCAN single point, 14 runs (spin-polarised): from 10 s (6 atoms, 576 k-points, light settings) to 28 s (12 atoms, 320 k-points, light settings) on 4 vCPUs (AMD EPYC), summing to 4.2 min.", "r²SCAN single point, 7 runs (spin-polarised): from 9 s (6 atoms, 810 k-points, light settings) to 25 s (12 atoms, 600 k-points) on 16 vCPUs (AMD EPYC), summing to 1.9 min.", "r²SCAN single point with band energies (12 atoms, 600 k-points, bands at 240 k-points, spin-polarised): 45 s on 16 vCPUs (AMD EPYC).", "r²SCAN single point with density of states (12 atoms, 120 k-points, 960-point k-mesh for the density of states, spin-polarised): 22 s on 16 vCPUs (AMD EPYC).", "r²SCAN+SOC single point with density of states (12 atoms, 120 k-points, 960-point k-mesh for the density of states): 52 s on 16 vCPUs (AMD EPYC).", "Together these used 1.9 vCPU-hours."]}}